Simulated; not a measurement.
{"formula": "Ti2AuAl", "space_group": "P4/mmm", "property": "optical response and colour of a metal", "method": {"name": "r²SCAN", "program": "dft", "known_error": "In our tests on 21 metals, its reflectance near 633 nm missed the measured one by 4 percentage points in the median, but by 19 to 28 in copper, TiN and AuAl₂, and in an earlier test by 38 in VN."}, "notes": ["The spectrum is that of independent particles, without local fields or spin–orbit coupling. The free electrons' damping isn't calculated, but taken as 0.1 eV. The transitions between bands are smeared by 0.1 eV, and their lifetimes, which would smooth peaks and dips, are left out.", "A reflectance is a flat surface's at normal incidence, and the colour is that of its mirror reflection in daylight. They and ε are means over polarisations. The film is free-standing and has that mean ε, and the sunlight is AM1.5G. The sphere is far smaller than the wavelength, and a value for a range is a mean over photon energy.", "r²SCAN puts the filled d bands of Au too high, so any transitions from them begin too low, in a true metal by some tenths of an eV. These are the figures of the magnetic order that is given, and can change much with that order. The plasma energy and colour can be far off if the moments are false.", "The lowest plasmon is taken as the first energy at which ε₁ rises through zero with an ε₂ under 2, or under 5 if that zero is sharp. The strongest peak of energy loss can lie far higher. Over 8 eV ε₁ often grazes zero, so the plasmon can be many eV wide, and another zero could have counted. Its energy hasn't been tested against measurement.", "The remaining notes are on the crystal's structure and ground state.", "r²SCAN can give a metal moments that are too large, or that the real one lacks, and can choose the wrong order."], "caution": "The crystal's structure or ground state is in some doubt; see the notes after the results.", "structure": {"cell": {"a": 3.929, "c": 4.231}, "sites": [["Ti", "2e", 0, 0.5, 0.5], ["Au", "1a", 0, 0, 0], ["Al", "1c", 0.5, 0.5, 0]], "relaxed_in": "r²SCAN", "starting_structure": "a calculated one from the Open Quantum Materials Database"}, "values": {"unscreened_plasma_energy_of_free_electrons_eV": 4.71, "least_unscreened_plasma_energy_over_polarisations_eV": 3.71, "polarisation_of_plasmon_and_onset": "across c", "lowest_plasmon_eV": 15.42, "interband_onset_eV": null, "reflectance_percent": {"450 nm": 44, "550 nm": 45, "633 nm": 51, "650 nm": 52}, "permittivity_at_633_nm": {"ε1": -1.5, "ε2": 15}, "interband_ε2": {"0.5 eV": 33, "0.75 eV": 41, "1 eV": 28, "1.25 eV": 22, "1.5 eV": 19, "2 eV": 14, "3 eV": 13, "5 eV": 8.0}, "plasmonic_quality_−ε1/ε2_at_633_nm": 0.1, "colour_CIELAB": {"L*": 74, "a*": 4, "b*": 2, "C*": 5}, "sunlight_absorbed_by_an_opaque_piece_percent": 44, "daylight_through_a_10_nm_film_percent": 33, "width_of_hyperbolic_range_eV": 0.0, "absorption_of_a_small_sphere_in_water_um2_per_um3": {"400 to 700 nm": 18, "700 to 1350 nm": 6.5}, "mean_interband_ε2_from_800_to_2500_nm": 29}, "ground_state": {"method": "r²SCAN", "program": "dft", "energy_above_hull_meV_per_atom": 0, "magnetic_order": "ferromagnetic", "kind_of_order_is_decided_in_this_method": false}, "notes_on_the_results": {"notes": ["The free electrons' plasma energy is 4.71 eV (5.1 across c and 3.7 along c). The plasmon is given for light polarised across c, where the crystal conducts best. That polarisation's ε₁ first rises through zero at 2.11 eV, but with an ε₂ of 13 that is too damped to count as a plasmon. The lowest zero that is sharp, or has little loss, is the plasmon at 15.42 eV.", "Up to 8 eV, the mean ε₂ of the transitions between bands has local peaks of 41 at 0.7 eV and 15 at 5.5 eV. For light polarised across c, the ε₂ of the transitions between bands is already over 1 at 0.3 eV, the lowest energy that is looked at, so no onset is given. A clear window, in which it stays under 1 just above the plasmon, is looked for only where the plasmon lies under 5 eV.", "At 633 nm, depending on the polarisation, it reflects 50% across c and 53% along c, a contrast of 3 points.", "Between 0.5 and 5 eV, a small sphere of it in water absorbs with its most prominent peak at 4.12 eV, where its cross-section for each volume is 46 μm² per μm³ and ε is 1.2 + 4.9i for the polarisation that absorbs most. The sphere's plasmon needs ε₁ near −3.5 and a small ε₂.", "From 5.49 eV to 6.59 eV, ε₁ is negative for one polarisation and positive for another, and that is the widest of several such stretches. But to count as hyperbolic it has to be larger in size than ε₂ in both, and no such range is 0.05 eV wide. Within that stretch it comes nearest at 5.61 eV, where ε is −3.4 + 15i across c and 2.8 + 12i along c.", "The remaining notes are on the crystal's structure and ground state.", "The magnetic order is undecided, since the lowest states are too close to rank with confidence."]}, "run_times": {"this_property": ["r²SCAN single point with independent-particle optics (4 atoms, 3,456 k-points, 31 empty bands, k·p interpolation between the k-points, spin-polarised): 11 min on 4 vCPUs (AMD EPYC)."]}}